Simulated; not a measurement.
{"formula": "Ti3Zn2Ga2", "space_group": "Cmmm", "property": "magnetic moments under pressure", "method": {"name": "r²SCAN, from cells of slightly less and more volume with the shape and atoms relaxed, at 0 K", "program": "dft", "known_error": "In our tests of r²SCAN on three strongly magnetic metals, the net moment's fall with pressure was within 12% of the measured one in two of them, but three times too small in YFe₂, and in 29 crystals whose d ln m/d ln V was 1 or more, another meta-GGA found no magnetic order in half, and typically differed by a factor of two in the rest."}, "notes": ["The remaining notes are on the crystal's structure and ground state.", "r²SCAN can give a metal moments that are too large, or that the real one lacks, and can choose the wrong order."], "caution": "Some of these results are doubtful; see the notes after them.", "structure": {"cell": {"a": 4.093, "b": 18.339, "c": 2.839}, "sites": [["Ti", "2a", 0, 0, 0], ["Ti", "4i", 0, 0.1505, 0], ["Zn", "4j", 0, 0.2844, 0.5], ["Ga", "4j", 0, 0.4241, 0.5]], "relaxed_in": "r²SCAN", "starting_structure": "a calculated one from the Alexandria database"}, "values": {"log_moment_slope_with_log_volume": 3.03, "hydrostatic_bulk_modulus_GPa": 120}, "ground_state": {"method": "r²SCAN", "program": "dft", "energy_above_hull_meV_per_atom": 35, "magnetic_order": "antiferromagnetic"}, "notes_on_the_results": {"notes": ["With 2% less and more volume (steps of 0.02 in ln V), and the shape and atoms relaxed, in the same magnetic order, the pressure changes by +2.51 and −2.30 GPa, which is a bulk modulus of 120 GPa. Each 1% of volume changes a by 0.29%, b by 0.33% and c by 0.38%.", "The integral of the spin density's size, which is 0.18 μB per atom, changes by −5.90% when squeezed and by +6.20% when stretched, so d ln m/d ln V is 3.03.", "Its elastic constants didn't settle whether the structure is mechanically stable, and these results are for it with its symmetry kept."]}, "run_times": {"this_property": ["r²SCAN relaxation in a fixed cell, 7 runs (14 atoms, 440 k-points, spin-polarised): from 37 s (2 steps) to 83 s (4 steps) on 16 vCPUs (AMD EPYC), summing to 7.4 min."]}}